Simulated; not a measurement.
{"material": "amorphous SiO₂/largely crystalline HfO₂ with an oxide layer of 50% Ce and 50% Ga", "family": "dipole layers between amorphous silica and largely crystalline hafnia", "design": {"dopant": "Ce", "codopant": "Ga", "share": 50}, "added_cations_1e14_per_cm2": {"Ce": 3.63, "Ga": 3.63}, "method": "Learned potentials made this structure. NEP89 quenched the two films, and PET-MAD relaxed them, and then, with every mass set to 25 u, melted the middle of the stack at 5000 K, held it at 3200 K for 4.5 ps, cooled it to 1400 K in 9 ps and then to 100 K, and relaxed it. r²SCAN at 500 eV (PAW, Γ point, dipole correction) then relaxed it for up to 12 steps, towards 0.12 eV/Å. Atoms tagged 0 stayed where the potentials put them, and those tagged 2 moved as one body. The undoped stacks' and crystalline oxides' values were calculated beforehand in the DFT code, with the same PAW files. A threshold shift is the vacuum step of a blank, which is the same stack with a layer of HfO₂, less this stack's.", "check_against_measurements": "This method missed its check: for six elements, differences between mean shifts were 0.32 V off, where 0.25 was allowed and predicting no change gives 0.44. That supports a large change's direction, and not its size. The other quantities are unchecked. No measured shift was compared for Ce. No measured shift was compared for Ga.", "limits": "There is no silicon channel, gate metal or fixed charge, and the layer was put at the interface by hand. The potentials have no explicit long-range electrostatics. PET-MAD's energies favour large dipoles more than r²SCAN's do, so it probably exaggerates differences between layers. The slab's free faces can set its gap. The melt's height is fixed by an assumed volume for each oxide, which the added thickness mostly repeats.", "note": "This is one small glass. Its step scatters from glass to glass by 0.6 to 1.2 V, depending on the layer, so only the mean of many is a prediction. A state's shares are as the DFT code divides it among the atoms, and another division would give other shares.", "zero_of_the_shifts": "The blank only adds HfO₂ to HfO₂, which should shift nothing, yet its vacuum step lies 0.26 ± 0.05 V from that of the stack with no layer, for an unknown cause. So the zero of these shifts is unsure by about that much, and those from the blank were mostly more negative than the measured ones. This layer's mean shift is negative from the blank and positive from the stack with no layer, so the calculation doesn't show which way it moves a threshold.", "threshold_shift_of_all_cells_V": {"mean": -0.253, "standard_error": 0.059, "cells": 126, "mean_from_the_stack_with_no_layer": 0.024}, "r2SCAN": {"vacuum_step_hafnia_less_silica_eV": -0.508, "slab_gap_eV": 0.996, "highest_filled_state_shares": {"Si": 0.0, "O": 0.95, "Hf": 0.03, "Ga": 0.0, "Ce": 0.01}, "lowest_empty_state_shares": {"Si": 0.0, "O": 0.04, "Hf": 0.0, "Ga": 0.0, "Ce": 0.95}, "threshold_shift_V": 0.112, "largest_force_left_eV_per_angstrom": 0.109, "dopants": {"Ce": {"effective_coordination_number": 5.95, "oxygen_bond_angstrom": 2.288, "share_of_its_oxygens_on_Si": 0.3, "share_of_its_oxygens_on_Hf": 0.7}, "Ga": {"effective_coordination_number": 4.45, "oxygen_bond_angstrom": 1.898, "share_of_its_oxygens_on_Si": 0.39, "share_of_its_oxygens_on_Hf": 0.72}}, "Si_O_Si_bridges": 39, "oxygens_on_one_Si": 18, "O_O_bonds": 0}, "structure_from_the_learned_potentials": {"cell_angstrom": [10.5, 10.5, 30.0], "elements": "Si O O Si Si Si Si O O Si Si O Si O O O O O O Si O O Si O O O O Si O Si O Si O O O O O O Si O O O Si O Si O Si Si O Si O Si Si O O Si O O O O O O O Si O Si O O O O O O O O O O Hf O O O O O O Hf Hf O Hf Hf Hf Hf O Hf O O Hf Hf Hf O O O O O O Hf Hf O O O O O O O Hf O O Hf O O O O O Hf O Hf O O O O O O O Hf O Hf O Hf Hf O O O Hf O Hf Hf Ga Ga O O Ce O O Ce O Ce O O O O O O Ga Ga O O Ce O", "tags": "1110011111001010100011011001101010001010101110000111001010011011011101011112112112111111121112112111212211211121221112212111221212211211211122111111111111111111111111", "positions_angstrom": [[3.405, 0.475, 10.72], [3.302, 1.944, 10.056], [4.671, 6.951, 10.485], [3.596, 3.694, 6.596], [5.059, 10.08, 8.416], [0.786, 2.65, 13.342], [3.548, 5.882, 10.906], [0.338, 1.84, 11.99], [5.017, 3.475, 14.301], [8.53, 10.009, 13.313], [6.963, 6.134, 8.183], [6.933, 4.547, 8.474], [0.306, 0.365, 11.278], [4.485, 0.013, 5.206], [10.244, 8.506, 18.726], [4.47, 0.942, 7.72], [4.552, 0.546, 11.89], [0.477, 1.61, 7.863], [4.698, 9.013, 7.268], [1.615, 8.083, 7.055], [2.883, 5.07, 14.797], [10.233, 5.856, 9.335], [4.222, 6.594, 6.549], [10.262, 3.847, 13.752], [8.122, 3.79, 10.71], [10.227, 4.294, 7.205], [6.672, 10.283, 8.582], [6.166, 7.429, 10.831], [7.862, 5.499, 14.007], [5.058, 1.201, 6.202], [7.994, 2.774, 15.029], [3.952, 9.093, 5.804], [10.2, 0.15, 9.775], [4.401, 7.62, 5.268], [2.312, 8.982, 5.846], [0.42, 6.954, 6.982], [3.082, 6.119, 12.404], [8.428, 6.353, 7.481], [4.292, 3.17, 9.634], [5.656, 6.439, 7.291], [9.788, 9.998, 12.261], [4.059, 3.789, 8.143], [5.75, 10.024, 12.271], [5.817, 2.638, 9.819], [7.266, 3.284, 9.438], [4.502, 2.638, 5.752], [7.608, 0.792, 7.684], [0.862, 3.185, 7.68], [8.03, 2.126, 8.555], [0.747, 8.36, 17.46], [1.923, 10.463, 11.213], [1.03, 5.078, 9.985], [9.959, 5.845, 7.721], [2.048, 3.235, 6.58], [9.683, 5.973, 17.635], [10.395, 0.1, 8.117], [7.045, 7.05, 9.523], [1.39, 3.783, 9.107], [3.802, 5.15, 5.948], [4.055, 9.898, 9.671], [6.165, 9.029, 11.061], [8.996, 0.065, 7.254], [5.269, 7.308, 15.103], [4.244, 8.58, 14.706], [0.916, 9.347, 7.856], [3.419, 3.551, 14.525], [4.089, 4.374, 10.691], [6.825, 6.735, 12.128], [6.688, 1.162, 6.367], [2.257, 6.115, 9.952], [2.917, 7.122, 7.464], [2.414, 2.96, 13.353], [3.892, 10.355, 20.91], [1.1, 0.55, 20.491], [9.002, 10.195, 20.27], [6.769, 0.182, 24.794], [10.458, 4.161, 18.781], [5.881, 2.248, 17.161], [8.699, 5.958, 23.154], [0.369, 5.939, 19.873], [5.411, 9.992, 18.661], [9.963, 3.918, 22.413], [5.796, 4.26, 19.278], [10.354, 0.343, 18.844], [2.295, 6.712, 19.693], [6.803, 1.732, 19.931], [3.426, 9.638, 19.201], [5.324, 6.394, 20.253], [0.193, 2.276, 21.403], [5.297, 5.758, 23.664], [9.158, 7.464, 20.992], [5.626, 2.15, 21.75], [9.178, 3.402, 17.271], [3.61, 9.35, 23.622], [7.011, 10.01, 19.896], [10.344, 5.862, 21.884], [7.636, 7.536, 22.448], [4.04, 2.547, 20.513], [8.963, 0.172, 14.729], [10.445, 8.731, 16.137], [6.682, 4.76, 24.638], [4.013, 9.763, 15.832], [0.402, 7.459, 22.918], [5.529, 9.801, 23.604], [9.451, 1.774, 15.91], [6.561, 8.253, 20.808], [7.443, 2.625, 22.705], [6.378, 5.903, 21.893], [0.644, 1.632, 14.659], [3.905, 7.11, 21.552], [2.021, 2.422, 22.539], [7.814, 8.793, 18.301], [2.774, 0.493, 22.367], [6.095, 7.829, 23.774], [1.354, 3.506, 20.233], [8.253, 9.194, 16.246], [3.586, 5.138, 19.962], [6.415, 0.214, 21.987], [4.655, 4.045, 22.641], [1.663, 9.708, 17.899], [3.543, 6.49, 24.166], [2.935, 3.955, 21.619], [9.674, 2.285, 19.59], [8.7, 7.04, 19.001], [8.578, 9.216, 23.066], [9.922, 0.75, 22.509], [7.65, 7.16, 16.081], [8.934, 2.346, 24.744], [8.088, 8.576, 13.973], [1.87, 5.584, 22.132], [4.49, 1.236, 23.191], [1.664, 6.509, 13.712], [1.726, 4.309, 17.77], [8.212, 0.874, 23.625], [2.731, 8.069, 14.415], [10.253, 9.296, 21.782], [8.336, 4.001, 23.839], [3.553, 0.955, 17.911], [1.856, 8.418, 20.451], [6.654, 6.612, 18.69], [2.493, 7.617, 22.922], [1.488, 9.548, 22.67], [7.403, 3.275, 18.726], [5.877, 6.306, 16.902], [2.24, 5.565, 16.534], [5.347, 0.386, 17.034], [4.059, 7.693, 18.998], [6.836, 4.626, 16.643], [2.203, 0.716, 16.128], [8.52, 4.738, 19.587], [1.809, 7.127, 17.646], [9.113, 5.195, 12.068], [0.724, 5.981, 15.464], [9.139, 5.216, 15.667], [7.164, 0.202, 12.714], [8.863, 0.477, 17.358], [0.658, 1.559, 17.316], [4.091, 5.388, 17.147], [10.349, 6.7, 12.908], [3.169, 2.676, 15.9], [6.938, 7.132, 13.975], [6.312, 3.153, 15.528], [5.095, 9.095, 13.427], [6.58, 10.111, 15.976], [3.866, 3.357, 18.372], [0.614, 4.618, 11.446]]}, "structure_after_r2SCAN": {"cell_angstrom": [10.5, 10.5, 30.0], "elements": "Si O O Si Si Si Si O O Si Si O Si O O O O O O Si O O Si O O O O Si O Si O Si O O O O O O Si O O O Si O Si O Si Si O Si O Si Si O O Si O O O O O O O Si O Si O O O O O O O O O O Hf O O O O O O Hf Hf O Hf Hf Hf Hf O Hf O O Hf Hf Hf O O O O O O Hf Hf O O O O O O O Hf O O Hf O O O O O Hf O Hf O O O O O O O Hf O Hf O Hf Hf O O O Hf O Hf Hf Ga Ga O O Ce O O Ce O Ce O O O O O O Ga Ga O O Ce O", "tags": "1110011111001010100011011001101010001010101110000111001010011011011101011112112112111111121112112111212211211121221112212111221212211211211122111111111111111111111111", "positions_angstrom": [[3.411, 0.424, 10.744], [3.317, 1.9, 10.086], [4.678, 6.915, 10.48], [3.596, 3.694, 6.596], [5.059, 10.08, 8.416], [0.774, 2.456, 13.384], [3.556, 5.854, 10.908], [0.278, 1.703, 12.026], [5.057, 2.98, 14.224], [8.524, 9.777, 13.311], [6.963, 6.134, 8.183], [6.933, 4.547, 8.474], [0.288, 0.251, 11.276], [4.485, 0.013, 5.206], [10.29, 8.027, 18.665], [4.47, 0.942, 7.72], [4.544, 0.445, 11.935], [0.477, 1.61, 7.863], [4.698, 9.013, 7.268], [1.615, 8.083, 7.055], [3.009, 4.734, 14.76], [10.241, 5.842, 9.34], [4.222, 6.594, 6.549], [10.322, 3.726, 13.705], [8.135, 3.753, 10.682], [10.227, 4.294, 7.205], [6.672, 10.283, 8.582], [6.175, 7.363, 10.843], [7.904, 5.211, 13.875], [5.058, 1.201, 6.202], [8.1, 2.45, 14.988], [3.952, 9.093, 5.804], [10.195, 0.114, 9.768], [4.401, 7.62, 5.268], [2.312, 8.982, 5.846], [0.42, 6.954, 6.982], [3.105, 6.062, 12.415], [8.428, 6.353, 7.481], [4.28, 3.14, 9.632], [5.656, 6.439, 7.291], [9.75, 9.851, 12.218], [4.059, 3.789, 8.143], [5.719, 9.897, 12.336], [5.811, 2.624, 9.808], [7.253, 3.273, 9.422], [4.502, 2.638, 5.752], [7.608, 0.792, 7.684], [0.862, 3.185, 7.68], [8.03, 2.126, 8.555], [0.797, 7.906, 17.392], [1.92, 10.397, 11.216], [1.058, 5.085, 9.977], [9.959, 5.845, 7.721], [2.048, 3.235, 6.58], [9.661, 5.477, 17.597], [10.395, 0.1, 8.117], [7.061, 7.031, 9.529], [1.39, 3.783, 9.107], [3.802, 5.15, 5.948], [4.072, 9.874, 9.676], [6.192, 8.955, 11.106], [8.996, 0.065, 7.254], [5.266, 7.052, 15.062], [4.228, 8.307, 14.7], [0.916, 9.347, 7.856], [3.481, 3.192, 14.489], [4.068, 4.339, 10.69], [6.807, 6.59, 12.107], [6.688, 1.162, 6.367], [2.279, 6.123, 9.941], [2.917, 7.122, 7.464], [2.418, 2.652, 13.35], [3.921, 9.844, 20.854], [1.12, 0.04, 20.451], [9.022, 9.612, 20.252], [6.776, -0.419, 24.768], [10.538, 3.656, 18.77], [5.993, 1.856, 17.128], [8.705, 5.358, 23.128], [0.458, 5.452, 19.827], [5.438, 9.533, 18.593], [9.97, 3.317, 22.387], [5.924, 3.719, 19.29], [10.372, -0.199, 18.843], [2.371, 6.213, 19.635], [6.829, 1.145, 19.952], [3.446, 9.135, 19.137], [5.379, 5.858, 20.187], [0.196, 1.697, 21.405], [5.303, 5.158, 23.638], [9.188, 6.899, 20.979], [5.618, 1.556, 21.736], [9.088, 2.956, 17.346], [3.616, 8.749, 23.596], [7.026, 9.449, 19.864], [10.351, 5.256, 21.832], [7.642, 6.936, 22.422], [4.075, 2.017, 20.457], [9.047, -0.179, 14.752], [10.442, 8.266, 16.099], [6.688, 4.159, 24.612], [4.049, 9.478, 15.856], [0.408, 6.858, 22.892], [5.536, 9.2, 23.578], [9.441, 1.385, 15.972], [6.596, 7.67, 20.757], [7.449, 2.024, 22.679], [6.347, 5.343, 21.858], [0.614, 1.482, 14.728], [3.84, 6.586, 21.442], [2.027, 1.821, 22.513], [7.825, 8.284, 18.243], [2.78, -0.108, 22.341], [6.101, 7.228, 23.748], [1.333, 2.967, 20.235], [8.3, 8.795, 16.208], [3.64, 4.596, 19.939], [6.421, -0.387, 21.961], [4.661, 3.444, 22.615], [1.692, 9.277, 17.803], [3.549, 5.889, 24.14], [2.943, 3.372, 21.586], [9.62, 1.763, 19.609], [8.752, 6.553, 18.976], [8.584, 8.615, 23.04], [9.928, 0.149, 22.483], [7.662, 6.81, 15.949], [8.94, 1.745, 24.718], [8.098, 8.312, 13.897], [1.876, 4.984, 22.106], [4.496, 0.635, 23.165], [1.662, 6.224, 13.741], [1.797, 3.892, 17.781], [8.218, 0.273, 23.599], [2.702, 7.793, 14.509], [10.238, 8.703, 21.79], [8.342, 3.4, 23.813], [3.577, 0.586, 17.903], [1.943, 7.981, 20.25], [6.744, 6.042, 18.638], [2.499, 7.016, 22.896], [1.494, 8.948, 22.644], [7.595, 2.696, 18.88], [5.878, 5.994, 16.846], [2.319, 5.117, 16.512], [5.401, -0.003, 17.002], [4.162, 7.193, 18.915], [6.778, 4.375, 16.337], [2.224, 0.417, 16.146], [8.664, 4.237, 19.713], [1.878, 6.698, 17.591], [9.138, 5.14, 12.0], [0.786, 5.539, 15.476], [9.146, 4.843, 15.575], [7.133, 0.036, 12.852], [8.881, 0.03, 17.392], [0.663, 1.168, 17.376], [4.168, 4.96, 17.163], [10.357, 6.584, 13.034], [3.216, 2.335, 15.884], [6.969, 6.85, 13.969], [6.38, 2.781, 15.459], [4.988, 8.926, 13.416], [6.643, 9.74, 15.947], [4.041, 2.908, 18.352], [0.687, 4.636, 11.456]]}, "run_times": ["melt and quench of 2 cells with the learned potential PET-MAD, 64 runs (166 atoms): 2,570 to 5,156 s each on 4 vCPUs (AMD EPYC, Intel Xeon).", "r²SCAN relaxation, 128 runs (166 atoms): 388 to 4,850 s each on 16 vCPUs (AMD EPYC, Intel Xeon).", "HSE06 single point, 4 runs (166 atoms): 879 to 1,239 s each on 16 vCPUs (AMD EPYC, Intel Xeon)."]}